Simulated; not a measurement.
{"formula": "V2Si2O7", "space_group": "Fd-3m", "property": "magnetic ordering temperature, exchange couplings and magnons", "method": {"name": "r²SCAN+U (U = 1 eV on V) fit to collinear orders' energies, with a classical Monte Carlo", "program": "The DFT code and UppASD 6.0.2", "known_error": "On oxides and fluorides with a U it was mostly too low, and came within a quarter of the measured ordering temperature for 7 of 9 in our first test but only 1 of 11 in a second, where it gave 0.1 to 2 times the measured one, and it was far too high for a ferromagnetic iodide."}, "notes": ["The couplings are from the energies of collinear orders, with the relaxed crystal held. 11 runs were made, in cells of up to 44 atoms. The k-meshes have 36 to 64 points.", "The magnons are from linear spin-wave theory without anisotropy.", "The Curie–Weiss temperature is much rougher than an ordering temperature, and can have the wrong sign where couplings compete.", "A coupling's neighbours are the number of such pairs that an atom of its first site has, on average.", "With the same couplings, quantum spins S would have mean-field and Curie–Weiss temperatures (S + 1)/S times as large as these classical ones.", "With a U the couplings and magnons may still be too strong. Classical spins order too low, which can hide that in the temperature.", "The remaining notes are on the crystal's structure and ground state.", "In our tests on oxides, the gap in r²SCAN with a U missed measured ones by 0.5 eV on average, and was about as often too wide as too narrow.", "r²SCAN+U can choose the wrong magnetic order, or give one to a crystal that really has none."], "structure": {"origin_choice": 2, "cell": {"a": 9.124}, "sites": [["V", "16c", 0, 0, 0], ["Si", "16d", 0.5, 0.5, 0.5], ["O", "8a", 0.125, 0.125, 0.125], ["O", "48f", 0.4226, 0.125, 0.125]], "relaxed_in": "r²SCAN+U (U = 1 eV on V)", "starting_structure": "a calculated one from the Alexandria database"}, "values": {"curie_temperature_K": 21, "mean_field_temperature_K": 40, "curie_weiss_temperature_K": 40, "model_keeps_the_order": true, "magnon_bandwidth_meV": 15, "spin_wave_stiffness_meV_Å2": 9.8, "exchange_stiffness_pJ_per_m": 0.16, "mean_spins_with_what_they_induce_μB": {"V": 2.0}, "chief_couplings": [{"pair": "V–V", "distance_Å": 3.23, "neighbours": 6, "J_meV": 2.04}, {"pair": "V–V", "distance_Å": 5.59, "neighbours": 12, "J_meV": -0.1}, {"pair": "V–V", "distance_Å": 6.45, "neighbours": 6, "J_meV": -0.1}, {"pair": "V–V", "distance_Å": 6.45, "neighbours": 6, "J_meV": -0.02}]}, "ground_state": {"method": "r²SCAN+U", "program": "dft", "energy_above_hull_meV_per_atom": 75, "magnetic_order": "ferromagnetic"}, "notes_on_the_results": {"notes": ["They are fitted to E = −Σ J e·e over pairs of unit vectors, so a positive J favours parallel spins. There are 5 couplings, out to 7.2 Å, which take in those of longer bonds. Of the couplings, 1 is too small to tell from none, and taken as none. The fit misses the energies by 0.02 meV per spin, where those energies span 7.4 meV per spin.", "All of one atom's couplings add up to: V +10.3 meV.", "In the model this order is stable against every small turn, so no spiral, canting or other order lies lower.", "The remaining notes are on the crystal's structure and ground state.", "Another structure of this formula, one from the Materials Project in space group P-1, lies 30 meV per atom below the crystal."]}, "run_times": {"this_property": ["r²SCAN+U single point, 3 runs (22 atoms, 4×4×4 k-mesh, spin-polarised): 18 to 30 s each on 4 vCPUs (AMD EPYC), summing to 69 s.", "r²SCAN+U single point, 8 runs (44 atoms, 36 k-points, spin-polarised): 8 to 27 s each on 16 vCPUs, summing to 2.0 min.", "UppASD, classical Heisenberg Monte Carlo temperature scan with the model's ground state and spin waves (4 spins and 60 couplings per cell, supercells of some thousands of spins): 15 s on 16 vCPUs (Intel Xeon).", "Together these used 41 vCPU-minutes."]}}